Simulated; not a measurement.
{"formula": "Sr2Pd2Al", "space_group": "C2/c", "property": "optical response and colour of a metal", "method": {"name": "r²SCAN", "program": "dft", "known_error": "In our tests on 21 metals, its reflectance near 633 nm missed the measured one by 4 percentage points in the median, but by 19 to 28 in copper, TiN and AuAl₂, and in an earlier test by 38 in VN."}, "notes": ["The spectrum is that of independent particles, without local fields or spin–orbit coupling. The free electrons' damping isn't calculated, but taken as 0.1 eV. The transitions between bands are smeared by 0.1 eV, and their lifetimes, which would smooth peaks and dips, are left out.", "A reflectance is a flat surface's at normal incidence, and the colour is that of its mirror reflection in daylight. They and ε are means over polarisations. The film is free-standing and has that mean ε, and the sunlight is AM1.5G. The sphere is far smaller than the wavelength, and a value for a range is a mean over photon energy.", "The lowest plasmon is taken as the first energy at which ε₁ rises through zero with an ε₂ under 2, or under 5 if that zero is sharp. The strongest peak of energy loss can lie far higher."], "structure": {"cell": {"a": 10.296, "b": 6.078, "c": 7.981, "beta": 102.22}, "sites": [["Sr", "8f", 0.1504, 0.1276, 0.1481], ["Pd", "8f", 0.1233, 0.372, 0.5044], ["Al", "4e", 0, 0.6072, 0.25]], "relaxed_in": "r²SCAN", "starting_structure": "a calculated one from the Open Quantum Materials Database"}, "values": {"unscreened_plasma_energy_of_free_electrons_eV": 2.64, "least_unscreened_plasma_energy_over_polarisations_eV": 1.98, "polarisation_of_plasmon_and_onset": "in the direction in which the crystal conducts best", "lowest_plasmon_eV": 7.48, "interband_onset_eV": null, "reflectance_percent": {"450 nm": 49, "550 nm": 63, "633 nm": 65, "650 nm": 65}, "permittivity_at_633_nm": {"ε1": -8.6, "ε2": 12}, "interband_ε2": {"0.5 eV": 63, "0.75 eV": 50, "1 eV": 45, "1.25 eV": 29, "1.5 eV": 21, "2 eV": 12, "3 eV": 5.4, "5 eV": 3.9}, "plasmonic_quality_−ε1/ε2_at_633_nm": 0.69, "colour_CIELAB": {"L*": 83, "a*": -3, "b*": 12, "C*": 12}, "sunlight_absorbed_by_an_opaque_piece_percent": 37, "daylight_through_a_10_nm_film_percent": 39, "width_of_hyperbolic_range_eV": 0.0, "absorption_of_a_small_sphere_in_water_um2_per_um3": {"400 to 700 nm": 33, "700 to 1350 nm": 4.7}, "mean_interband_ε2_from_800_to_2500_nm": 40}, "ground_state": {"method": "r²SCAN", "program": "dft", "energy_above_hull_meV_per_atom": 0, "magnetic_order": "none"}, "notes_on_the_results": {"notes": ["The free electrons' plasma energy is 2.64 eV (3.6 at 14° from c, 2.0 at 26° from a and 2.0 along b). The plasmon is given for light polarised in the direction in which the crystal conducts best. With the transitions between bands, the lowest plasmon lies at 7.48 eV, where that polarisation's ε₁ rises through zero and ε₂, with the free electrons' part, is 1.8.", "Up to 8 eV, the mean ε₂ of the transitions between bands has a local peak of 7.1 at 4.4 eV. For light polarised in the direction in which the crystal conducts best, the ε₂ of the transitions between bands is already over 1 at 0.3 eV, the lowest energy that is looked at, so no onset is given. A clear window, in which it stays under 1 just above the plasmon, is looked for only where the plasmon lies under 5 eV.", "At 633 nm, by axis, ε is −15 + 7.9i at 18° from c, −5.9 + 15i at 31° from a and −4.9 + 14i along b. Depending on the polarisation, the reflectance runs from 56 to 80%, a contrast of 24 points.", "Between 0.5 and 5 eV, a small sphere of it in water absorbs with its most prominent peak at 3.76 eV, where its cross-section for each volume is 66 μm² per μm³ and ε is −2.6 + 4.1i for the polarisation that absorbs most. By 5 eV that cross-section has risen further, to 100. The sphere's plasmon needs ε₁ near −3.5 and a small ε₂.", "From 3.16 eV to 4.41 eV, ε₁ is negative for one polarisation and positive for another, and that is the widest of several such stretches. But to count as hyperbolic it has to be larger in size than ε₂ in both, and no such range is 0.05 eV wide. Within that stretch it comes nearest at 4.06 eV, where ε is −1.7 + 3.4i at 37° from a and 2.6 + 5.2i along b."]}, "run_times": {"this_property": ["r²SCAN single point with independent-particle optics (10 atoms, 288 k-points, 144-point k-mesh for the optics, 168 bands, k·p interpolation between the k-points): 79 s on 16 vCPUs (AMD EPYC)."]}}